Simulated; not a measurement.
{"material": "P6/mmm LaGa₂(10-11) on Cmcm YGe₃(001)", "family": "joints between two conductors", "design": {"substrate": "YGe3", "film": "LaGa2", "fit": 1}, "method": "One abrupt interface between two stoichiometric slabs in vacuum, at 0 K, with the film strained to the substrate. Indices are on the axes of each space group's standard setting. Each crystal was relaxed beforehand in r²SCAN+rVV10 in VASP. The learned potential PET-MAD ranked its faces and endings, and with D3 chose the arrangement, and but for magnetic metals and some other magnets set the film's thinning and inner displacements and each slab's far face, which DFT holds as they are. r²SCAN+rVV10 in our DFT code (PAW, 480 eV, dipole correction) relaxed up to 6 Å on each side of the interface, and the same atoms of each slab alone, for up to three pairs of endings. The values are those of the pair with the highest work of separation less the cost of its two cuts, which is the potential's less what the bare slabs gain in DFT.", "check_against_measurements": {"summary": "The works were compared with published values for 30 pairs. The 6 pairs of solid elements, whose values rest on estimated surface energies, were 0.27 J/m² off (root mean square), but the 24 of a metal on a carbide, nitride or boride, mostly measured as liquid drops and then raised by 28% (the median by which the solid metals' calculated surface energies exceed their liquids' measured surface tensions), were 1.3 J/m² too high on average, and their differences hardly beat predicting none (1.15 against 1.26 J/m²). The work functions of 41 faces, nearly all of elements, were 0.31 eV off, and 0.11 eV too low on average. Works between other compounds, and the distance, are unchecked. About a fifth of the library was added after this comparison: most of its magnets, ordered alloys and semimetals, every crystal of over 24 atoms, and those with Pr, Nd or a noble gas.", "properties": {"work of separation": {"bar": "missed, with an error in a change of 1.18 J/m², against a bar of 0.45 and 1.44 for predicting no change", "least_change_taken_as_resolved": "1.45 J/m²"}, "contact potential": {"bar": "missed, with an error in a change of 0.41 eV, against a bar of 0.30 and 0.82 for predicting no change", "least_change_taken_as_resolved": "0.45 eV"}}}, "warnings": ["Nothing tests how far the two crystals would react in time, or whether this interface could be grown. Other faces, endings or oxygen contents can give very different values."], "substrate": {"formula": "YGe3", "space_group": "Cmcm", "lattice_lengths_A": [3.998, 21.045, 3.886], "face": "(001)", "cells_in_the_ending": 1, "outer_planes_before_relaxing": "YGe₃, YGe₃ at 1.9 Å", "on_the_relaxed_bare_face": "each element's outermost atom lies at a depth of 0.0 Å for Ge and 0.1 Å for Y", "bare_work_function_eV": 4.13}, "film": {"formula": "LaGa2", "space_group": "P6/mmm", "lattice_lengths_A": [4.283, 4.283, 4.457], "face": "(10-11)", "cells_in_the_ending": 1, "outer_planes_before_relaxing": "Ga, La at 0.5 Å, Ga at 1.0 Å, Ga at 2.9 Å", "on_the_relaxed_bare_face": "each element's outermost atom lies at a depth of 0.0 Å for Ga and 0.3 Å for La", "note": "The lattice lengths are the unstrained crystal's, and the bare levels the strained film's.", "bare_work_function_eV": 3.7}, "fit": "5 cells of LaGa₂(10-11) on 3 of YGe₃(001), with [10-1-2] along [100], in 126.2 Å² and 147 atoms; the film is strained by +3.4% and −1.7% in the plane and −0.4% along its normal", "values": {"work_of_separation_J_per_m2": 1.68, "shortest_distance_across_A": 2.52, "contact_potential_eV": -0.43}, "standard_errors": {}, "definitions": {"work_of_separation_J_per_m2": "The energy to part the interface into two relaxed slabs, with the film still strained.", "shortest_distance_across_A": "The shortest distance between an atom of the substrate and one of the film.", "contact_potential_eV": "The film's work function less the substrate's, on the bare faces that join."}, "search": ["the learned potential PET-MAD, with D3's dispersion, relaxed 32 placings, and has a work of separation of 1.82 J/m² for this one", "YGe₃ ends, before relaxing and in one cell of its face, in YGe₃, YGe₃ at 1.9 Å", "LaGa₂ ends, before relaxing and in one cell of its face, in Ga, La at 0.5 Å, Ga at 1.0 Å, Ga at 2.9 Å"], "other_endings": [], "bonding": "shortest distance across 2.52 Å (Ga–Ge, the film's atom first); contacts within 1.17 times their covalent radii and 0.7 Å of both atoms' shortest: Ga–Ge 6.3 per nm² at 2.52–2.81 Å, Ga–Y 4.8 per nm² at 2.90–3.30 Å, La–Ge 5.5 per nm² at 2.93–3.16 Å, La–Y 1.6 per nm² at 3.36 Å", "structure": {"cell_A": [[-11.995, 0.0, 0.0], [-5.997, -10.523, 0.0], [0.0, 0.0, 38.4]], "symbols": "Y Ge Ge Ge Y Ge Ge Ge Y Ge Ge Ge Y Ge Ge Ge Y Ge Ge Ge Y Ge Ge Ge Y Ge Ge Ge Y Ge Ge Ge Y Ge Ge Ge Y Ge Ge Ge Y Ge Ge Ge Y Ge Ge Ge Y Ge Ge Ge Y Ge Ge Ge Y Ge Ge Ge Y Ge Ge Ge Y Ge Ge Ge Y Ge Ge Ge Ga La Ga Ga La Ga Ga La Ga Ga La Ga Ga La Ga Ga La Ga Ga La Ga Ga La Ga Ga La Ga Ga La Ga Ga La Ga Ga La Ga Ga La Ga Ga La Ga Ga La Ga Ga La Ga Ga La Ga Ga La Ga Ga La Ga Ga La Ga Ga La Ga Ga La Ga Ga La Ga Ga La Ga Ga La Ga", "substrate_atoms": 72, "positions_from_the_learned_potential_A": [[-11.99, -1.66, 7.4], [-12.0, -9.98, 7.23], [-9.99, -3.86, 7.5], [-9.99, -6.26, 7.65], [-10.0, -8.76, 9.24], [-9.99, -0.71, 9.36], [-12.0, -6.53, 9.39], [-11.99, -4.05, 9.23], [-11.99, -1.76, 11.3], [-12.0, -9.73, 11.32], [-10.0, -4.0, 11.46], [-9.99, -6.47, 11.36], [-10.02, -8.76, 13.23], [-9.98, -0.82, 13.25], [-12.02, -6.5, 13.31], [-11.97, -4.03, 13.21], [-11.97, -1.74, 15.23], [-11.99, -9.84, 15.21], [-9.97, -4.02, 15.41], [-10.04, -6.51, 15.25], [-9.93, -8.91, 17.01], [-9.95, -0.63, 17.36], [-11.82, -6.66, 17.26], [-11.77, -4.0, 17.23], [-7.99, -1.66, 7.4], [-8.0, -9.98, 7.23], [-5.99, -3.86, 7.5], [-5.99, -6.26, 7.65], [-6.0, -8.76, 9.24], [-5.99, -0.71, 9.36], [-8.0, -6.53, 9.39], [-7.99, -4.05, 9.23], [-7.99, -1.76, 11.3], [-8.0, -9.73, 11.32], [-6.0, -4.0, 11.46], [-5.99, -6.47, 11.36], [-5.99, -8.75, 13.23], [-6.01, -0.85, 13.25], [-7.99, -6.5, 13.28], [-7.99, -4.03, 13.21], [-7.99, -1.75, 15.31], [-8.02, -9.79, 15.09], [-6.05, -3.98, 15.57], [-6.03, -6.44, 15.23], [-6.02, -8.85, 16.91], [-6.08, -0.57, 17.42], [-8.14, -6.65, 17.12], [-8.13, -4.2, 17.26], [-3.99, -1.66, 7.4], [-15.99, -9.98, 7.23], [-13.99, -3.86, 7.5], [-13.99, -6.26, 7.65], [-14.0, -8.76, 9.24], [-2.0, -0.71, 9.36], [-4.0, -6.53, 9.39], [-3.99, -4.05, 9.23], [-4.0, -1.76, 11.3], [-15.99, -9.73, 11.32], [-13.99, -4.0, 11.46], [-13.99, -6.47, 11.36], [-13.99, -8.75, 13.26], [-2.01, -0.87, 13.22], [-3.99, -6.46, 13.45], [-3.99, -4.01, 13.23], [-4.02, -1.78, 15.27], [-15.99, -9.77, 15.15], [-13.92, -3.97, 15.59], [-14.02, -6.44, 15.28], [-14.02, -8.76, 17.05], [-1.96, -0.66, 17.13], [-4.09, -6.6, 17.18], [-3.94, -4.05, 17.23], [-10.84, -9.34, 31.17], [-8.55, -7.23, 30.9], [-11.98, -7.23, 30.53], [-7.73, -9.33, 28.66], [-11.15, -9.33, 28.03], [-8.57, -7.23, 27.68], [-10.17, -7.23, 25.78], [-7.59, -9.33, 25.3], [-11.0, -9.33, 24.82], [-6.63, -7.25, 22.96], [-10.01, -7.24, 22.56], [-7.4, -9.36, 21.9], [-9.23, -9.29, 20.21], [-6.6, -7.13, 19.79], [-9.93, -7.06, 19.22], [-10.84, -0.92, 31.17], [-14.54, -9.33, 30.9], [-5.98, -9.34, 30.53], [-7.73, -0.91, 28.66], [-11.15, -0.91, 28.03], [-14.57, -9.33, 27.68], [-16.17, -9.33, 25.78], [-7.59, -0.92, 25.3], [-11.0, -0.91, 24.82], [-12.7, -9.35, 23.04], [-16.01, -9.35, 22.46], [-7.31, -0.94, 21.88], [-9.19, -0.94, 20.22], [-12.3, -9.24, 19.92], [-16.25, -9.38, 19.3], [-10.84, -5.13, 31.17], [-8.55, -3.02, 30.9], [-11.98, -3.02, 30.53], [-7.73, -5.12, 28.66], [-11.15, -5.12, 28.03], [-8.57, -3.02, 27.68], [-10.17, -3.02, 25.78], [-7.59, -5.12, 25.3], [-11.0, -5.12, 24.82], [-6.66, -3.0, 23.0], [-10.01, -2.98, 22.49], [-7.39, -5.09, 22.01], [-9.27, -5.1, 20.44], [-6.4, -2.92, 19.44], [-9.84, -3.13, 19.04], [-4.85, -3.02, 31.17], [-2.55, -0.92, 30.9], [-5.98, -0.92, 30.53], [-1.73, -3.02, 28.66], [-5.16, -3.02, 28.03], [-2.58, -0.91, 27.68], [-4.17, -0.91, 25.78], [-13.59, -3.02, 25.3], [-5.0, -3.02, 24.82], [-0.67, -0.91, 22.97], [-4.01, -0.92, 22.43], [-13.42, -3.0, 21.97], [-3.21, -3.02, 20.13], [-12.34, -1.12, 19.53], [-3.86, -0.88, 18.87], [-4.85, -7.23, 31.17], [-14.54, -5.13, 30.9], [-5.98, -5.13, 30.53], [-13.72, -7.23, 28.66], [-5.16, -7.23, 28.03], [-14.57, -5.12, 27.68], [-4.17, -5.12, 25.78], [-13.59, -7.23, 25.3], [-5.0, -7.23, 24.82], [-12.64, -5.12, 22.97], [-4.04, -5.13, 22.5], [-13.58, -7.24, 22.11], [-14.92, -7.34, 19.88], [-12.63, -5.17, 19.81], [-4.22, -5.21, 19.47]], "relaxed_positions_A": [[-11.99, -1.66, 7.4], [-12.0, -9.98, 7.23], [-9.99, -3.86, 7.5], [-9.99, -6.26, 7.65], [-10.0, -8.76, 9.24], [-9.99, -0.71, 9.36], [-12.0, -6.53, 9.39], [-11.99, -4.05, 9.23], [-11.99, -1.76, 11.3], [-12.0, -9.73, 11.32], [-10.0, -4.0, 11.46], [-9.99, -6.47, 11.36], [-10.02, -8.76, 13.23], [-9.98, -0.81, 13.27], [-12.01, -6.51, 13.29], [-11.96, -4.06, 13.21], [-11.98, -1.78, 15.24], [-11.97, -9.83, 15.22], [-9.98, -4.03, 15.43], [-10.03, -6.51, 15.29], [-9.91, -8.94, 17.04], [-9.94, -0.65, 17.36], [-11.82, -6.7, 17.23], [-11.82, -4.06, 17.24], [-7.99, -1.66, 7.4], [-8.0, -9.98, 7.23], [-5.99, -3.86, 7.5], [-5.99, -6.26, 7.65], [-6.0, -8.76, 9.24], [-5.99, -0.71, 9.36], [-8.0, -6.53, 9.39], [-7.99, -4.05, 9.23], [-7.99, -1.76, 11.3], [-8.0, -9.73, 11.32], [-6.0, -4.0, 11.46], [-5.99, -6.47, 11.36], [-5.99, -8.76, 13.22], [-6.01, -0.84, 13.26], [-7.99, -6.51, 13.25], [-8.01, -4.05, 13.19], [-7.98, -1.79, 15.31], [-8.01, -9.79, 15.1], [-6.05, -4.0, 15.54], [-6.05, -6.45, 15.23], [-6.01, -8.87, 16.92], [-6.09, -0.59, 17.41], [-8.13, -6.67, 17.08], [-8.15, -4.21, 17.29], [-3.99, -1.66, 7.4], [-15.99, -9.98, 7.23], [-13.99, -3.86, 7.5], [-13.99, -6.26, 7.65], [-14.0, -8.76, 9.24], [-2.0, -0.71, 9.36], [-4.0, -6.53, 9.39], [-3.99, -4.05, 9.23], [-4.0, -1.76, 11.3], [-15.99, -9.73, 11.32], [-13.99, -4.0, 11.46], [-13.99, -6.47, 11.36], [-13.98, -8.76, 13.27], [-2.0, -0.86, 13.23], [-3.99, -6.49, 13.42], [-3.97, -4.04, 13.22], [-4.02, -1.79, 15.27], [-15.99, -9.75, 15.16], [-13.98, -3.98, 15.56], [-14.0, -6.46, 15.31], [-14.03, -8.77, 17.07], [-1.95, -0.69, 17.13], [-4.09, -6.61, 17.11], [-4.02, -4.07, 17.21], [-10.92, -9.37, 31.25], [-8.62, -7.26, 30.98], [-12.05, -7.27, 30.61], [-7.8, -9.36, 28.74], [-11.23, -9.36, 28.1], [-8.65, -7.26, 27.76], [-10.24, -7.26, 25.85], [-7.66, -9.37, 25.37], [-11.07, -9.37, 24.9], [-6.69, -7.28, 23.01], [-10.08, -7.28, 22.56], [-7.44, -9.38, 21.97], [-9.24, -9.34, 20.24], [-6.6, -7.14, 19.75], [-9.96, -7.12, 19.3], [-10.92, -0.95, 31.25], [-14.62, -9.37, 30.98], [-6.05, -9.37, 30.61], [-7.8, -0.95, 28.74], [-11.23, -0.95, 28.1], [-14.64, -9.37, 27.76], [-16.24, -9.36, 25.85], [-7.66, -0.95, 25.37], [-11.07, -0.95, 24.9], [-12.72, -9.38, 23.07], [-16.06, -9.37, 22.48], [-7.4, -0.96, 21.95], [-9.21, -0.98, 20.27], [-12.31, -9.26, 19.91], [-16.23, -9.41, 19.29], [-10.92, -5.16, 31.25], [-8.62, -3.05, 30.98], [-12.05, -3.06, 30.61], [-7.8, -5.16, 28.74], [-11.23, -5.16, 28.1], [-8.65, -3.05, 27.76], [-10.24, -3.05, 25.85], [-7.66, -5.16, 25.37], [-11.07, -5.16, 24.9], [-6.67, -3.03, 23.01], [-10.05, -3.04, 22.53], [-7.41, -5.12, 22.03], [-9.27, -5.13, 20.45], [-6.41, -2.98, 19.46], [-9.88, -3.16, 19.04], [-4.92, -3.06, 31.25], [-2.62, -0.95, 30.98], [-6.05, -0.95, 30.61], [-1.8, -3.05, 28.74], [-5.23, -3.05, 28.1], [-2.65, -0.95, 27.76], [-4.24, -0.95, 25.85], [-13.66, -3.05, 25.37], [-5.07, -3.05, 24.9], [-0.66, -0.93, 22.99], [-4.07, -0.95, 22.45], [-13.46, -3.03, 22.04], [-3.16, -3.04, 20.18], [-12.39, -1.1, 19.58], [-3.86, -0.92, 18.88], [-4.92, -7.26, 31.25], [-14.62, -5.16, 30.98], [-6.05, -5.16, 30.61], [-13.8, -7.26, 28.74], [-5.23, -7.26, 28.1], [-14.64, -5.16, 27.76], [-4.24, -5.16, 25.85], [-13.66, -7.26, 25.37], [-5.07, -7.26, 24.9], [-12.68, -5.15, 23.04], [-4.08, -5.17, 22.49], [-13.56, -7.26, 22.12], [-14.91, -7.37, 19.93], [-12.58, -5.2, 19.85], [-4.16, -5.22, 19.45]], "largest_force_eV_per_A": 0.026}, "run_times": ["structure search with the learned potential PET-MAD and D3 (147 atoms): 293 s on 16 vCPUs (AMD EPYC).", "r²SCAN+rVV10 relaxation of a slab in our DFT code, 3 runs (72 to 147 atoms): 99 to 641 s each on 16 vCPUs (Intel Xeon).", "r²SCAN+rVV10 single point of a slab in our DFT code (147 atoms): 246 s on 60 vCPUs (Intel Xeon).", "r²SCAN+rVV10 single point of a slab in our DFT code, 2 runs (72 to 75 atoms): 107 to 159 s each on 16 vCPUs (Intel Xeon)."]}